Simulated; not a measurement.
{"formula": "Ag7CrF12", "space_group": "R-3", "property": "Bader charges", "method": {"name": "r²SCAN+U (U = 1 eV on Cr), with Bader's analysis of the density", "program": "our DFT code", "known_error": "In our tests on over 100 crystals, our DFT code's and VASP's mean charges of an element differed by 0.01 e in the median, and by about 0.3 e at most, in perchlorates, where our DFT code's match a calculation with all the electrons."}, "notes": ["Sites are numbered by element in the order of the structure's list, and are given only where an element's atoms differ by 0.05 e or more.", "A Bader charge is not an oxidation state: in a salt it's usually smaller, and in an alloy it also counts how the atoms share the space.", "Our own script averages the atoms' charges, and gives any maximum of the density on a bond between two like atoms of a non-metal or metalloid to those atoms.", "Electrons between the atoms, as in an electride, count as an atom's unless the density has a maximum there.", "The remaining notes are on the crystal's structure and ground state.", "r²SCAN+U can choose the wrong magnetic order, or give one to a crystal that really has none."], "caution": "The crystal's structure or ground state is in some doubt; see the notes after the results.", "structure": {"cell": {"a": 12.777, "c": 6.186}, "sites": [["Ag", "3a", 0, 0, 0], ["Ag", "18f", 0.0241, 0.4407, 0.1833], ["Cr", "3b", 0, 0, 0.5], ["F", "18f", 0.0136, 0.4256, 0.6925], ["F", "18f", 0.0421, 0.9052, 0.3207]], "relaxed_in": "r²SCAN+U (U = 1 eV on Cr)", "starting_structure": "a calculated one from the Alexandria database"}, "values": {"mean_charges_e": {"Ag": 0.91, "Cr": 2.06, "F": -0.7}, "charges_of_unlike_sites_e": {"Ag1": 0.84, "Ag2": 0.92, "F1": -0.67, "F2": -0.73}, "mean_basin_volumes_Å3": {"Ag": 17.5, "Cr": 7.2, "F": 13.5}}, "ground_state": {"method": "r²SCAN+U", "program": "our DFT code", "energy_above_hull_meV_per_atom": 66, "magnetic_order": "ferromagnetic"}, "notes_on_the_results": {"notes": ["The remaining notes are on the crystal's structure and ground state.", "The ground state's Fermi level lies about 0.3 eV below a gap of about 1.4 eV, with 2 holes between them for every 20 atoms.", "The crystal comes out as a metal with its U, which suits insulators: a U favours moments, and an order of charges or orbitals that would open a gap can be missed."]}, "run_times": {"this_property": ["Our DFT code, r²SCAN+U single point with Bader charges (20 atoms, 320 k-points, spin-polarised): 57 s on 16 vCPUs (AMD EPYC)."]}}